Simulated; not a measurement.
{"formula": "WIr", "space_group": "Pmma", "property": "core-level shift in X-ray photoemission", "of": {"line": "W 4f", "reference": "tungsten, in space group 229"}, "method": {"name": "r²SCAN without spin–orbit coupling, with a core electron lifted to the Fermi level on one atom in a supercell of 32 atoms, and the valence electrons relaxed (ΔSCF). Our own script subtracts the reference crystal's result", "program": "VASP 6.6.1", "known_error": "In our tests on 43 lines of metals it missed the measured shifts by 0.3 eV on average, and Pd's and Pt's in intermetallics were about 0.6 too high."}, "notes": ["A positive shift is a higher binding energy than the reference's. The initial-state part is from the level's depth in the ground state, and the screening part is positive where the hole is screened less well than in the reference. Satellites, vibrations and surfaces are left out.", "The level's depth is from the crystal's own cell, and the screening part from two runs of the supercell with the same settings, with the hole and without. There the hole's atom is a species of its own, and the others may have softer PAW files.", "The reference was calculated at its measured structure."], "structure": {"cell": {"a": 4.456, "b": 2.766, "c": 4.827}, "sites": [["W", "2e", 0.25, 0, 0.1724], ["Ir", "2f", 0.25, 0.5, 0.6768]], "relaxed_in": "r²SCAN", "starting_structure": "a measured one from the Crystallography Open Database"}, "values": {"binding_energy_from_the_fermi_level_eV": 31.01, "binding_energy_shift_eV": -0.39, "initial_state_part_eV": -0.2, "screening_part_eV": -0.19, "counted_from": "the Fermi level", "reference_counted_from": "the Fermi level"}, "ground_state": {"method": "r²SCAN", "program": "our DFT code", "energy_above_hull_meV_per_atom": 0, "magnetic_order": "none"}, "run_times": {"this_property": ["VASP, r²SCAN ground state with its core levels, 2 runs: 26 s (1 atom, 24×24×24 k-mesh) and 1.7 min (4 atoms, 3,520 k-points) on 16 vCPUs (AMD EPYC).", "VASP, r²SCAN ΔSCF core-level binding energy from a ground state and a core-hole run, 2 runs (4×4×4 k-mesh): 5.2 min (27 atoms) and 10 min (32 atoms) on 16 vCPUs.", "Together these used 4.8 vCPU-hours.", "Its runs, timed or not, include those on its reference."]}}